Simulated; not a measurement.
{"formula": "AgCoPtO4", "space_group": "Imma", "property": "refractive index and optical absorption", "method": {"name": "r²SCAN+U by independent particles, moved to HSE06's gap, without excitons, local fields, phonons or spin–orbit coupling", "program": "dft"}, "notes": ["If p, d or f levels of Pt form a band edge, spin–orbit coupling mixes them, which can brighten a weak or forbidden transition, though not one that parity forbids, and can shrink the spread between polarisations.", "The onsets share the error of HSE06's gap. In our tests on eight compounds of Cr, Fe, Co or Ni without moments, HSE06's gap was always wider than the measured one, by 0.5 to 2.3 eV, about as much as it lay above plain r²SCAN's.", "Coordinates of k are in the reciprocal axes of the conventional cell.", "The remaining notes are on the crystal's structure and ground state.", "r²SCAN+U puts Cu's and Ag's filled d levels too high, so such a compound's gap is typically 0.8 to 1.5 eV too narrow, and can close."], "caution": "Some of these results are doubtful; see the notes after them.", "structure": {"cell": {"a": 5.795, "b": 6.385, "c": 8.645}, "sites": [["Ag", "4e", 0, 0.25, 0.6561], ["Co", "4c", 0.25, 0.25, 0.25], ["Pt", "4a", 0, 0, 0], ["O", "8h", 0, 0.0546, 0.2328], ["O", "8i", 0.2186, 0.25, 0.0265]], "relaxed_in": "r²SCAN+U (U = 2.3 eV on Co)", "starting_structure": "a calculated one from the Alexandria database"}, "values": {"refractive_index_at_long_wavelengths": 2.68, "electronic_permittivity": 7.16, "refractive_index_at_589_nm": 2.94, "refractive_index_at_589_nm_by_polarisation": {"along a": 2.8, "along b": 3.04, "along c": 2.99}, "birefringence_at_long_wavelengths": 0.194, "birefringence_at_589_nm": 0.241, "abbe_number": null, "onset_of_direct_absorption_at_1_per_μm_eV": 2.58, "onset_above_band_gap_eV": 0.19, "onset_of_direct_absorption_at_10_per_μm_eV": 2.79, "direct_absorption_at_589_nm_per_μm": 0, "efficiency_of_an_ideal_solar_cell_0.5_μm_thick_by_direct_absorption_percent": 9.9}, "ground_state": {"method": "r²SCAN+U", "program": "dft", "energy_above_hull_meV_per_atom": 57, "magnetic_order": "none"}, "notes_on_the_results": {"notes": ["The shift to HSE06's gap, of 1.10 eV, is probably set by d or f levels. It would then be false for the other transitions, and this spectrum far from the real one.", "Every transition is moved up by 1.10 eV, which makes the least direct gap 2.57 eV, as in HSE06. The band gap in HSE06 is 2.39 eV, and without phonons nothing is absorbed between the two.", "The transition across r²SCAN+U's least direct gap, at a point near k = (0.36, 0.36, 0), is weak: its Kane energy 2|p|²/m is 0.12 eV, as a mean over polarisations (0.20 along a, 0.17 along b and 0.00 along c). The first transition at that point whose mean Kane energy is 1 eV or more lies 2.87 eV higher.", "Some polarisation reaches 1 per μm at 2.57 eV, and at 2.69 eV all of them do, a spread of 0.12 eV. By axis, it is first reached at 2.57 eV along a, 2.57 eV along b and 2.69 eV along c.", "Up to 10 eV, the mean ε₂, smoothed by 0.1 eV, has peaks of 8.5 at 3.7 eV, 7.3 at 7.3 eV and 4.5 at 8.4 eV.", "The mean index rises by 0.3724 from 656 to 486 nm, for an Abbe number of 5.2, which doesn't count, since the crystal absorbs at or near those wavelengths.", "Sunlight (AM1.5G) offers 7.6 mA/cm² above the band gap of 2.39 eV, of which a film 500 nm thick on a mirror, with no reflection at its front, absorbs 5.2 by direct transitions. With only the radiative loss of a perfect absorber with that gap, a film's efficiency would be 9.9%.", "If this gap lies between the filled and the empty d levels of Co, HSE06 may overstate it, since in pyrite it sets such levels over 1 eV farther apart than GW does (Zhang and Jiang, 2021, Front. Chem. 9, 747972). The onsets would then be too high, and the index too low."], "on_the_method": {"known_error": "In our test on pyrite, in which so large a shift was set by d levels, this method put the edge of absorption over 1 eV too high."}}, "run_times": {"this_property": ["HSE06 single point with band energies (14 atoms, 5×5×5 k-mesh, bands at 9 k-points): 28 s on 16 vCPUs (AMD EPYC).", "r²SCAN+U single point with independent-particle optics (14 atoms, 288 k-points, 144-point k-mesh for the optics, 136 bands, k·p interpolation between the k-points): 2.2 min on 4 vCPUs (Intel Xeon).", "r²SCAN+U single point with independent-particle optics (14 atoms, 288 k-points, 1 k-point for the optics, 38 empty bands): 45 s on 4 vCPUs (AMD EPYC).", "Together these used 19 vCPU-minutes."]}}